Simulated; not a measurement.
{"formula": "BiCuP2Se6", "space_group": "R-3", "property": "effective masses", "method": {"name": "r²SCAN+rVV10 without spin–orbit coupling or phonons, as the bare bands' conductivity masses, averaged over each edge's carriers at 300 K", "program": "The DFT code and BoltzTraP2 26.3.1", "known_error": "Without spin–orbit coupling, masses in compounds of Tl, Pb, Bi, Po or At can be far off, and in our tests on two lead chalcogenides were about four times the measured ones or more."}, "notes": ["A carrier's mass is the harmonic mean over directions.", "The distance to the next band is the least at one k-point, among the states within 0.1 eV of the edge.", "Spin–orbit coupling on its heavy atoms can change the masses markedly.", "Coordinates of k are in the reciprocal axes of the conventional cell.", "The remaining notes are on the crystal's structure and ground state.", "r²SCAN+rVV10 puts Cu's and Ag's filled d levels too high, so such a compound's gap is typically 0.6 to 1.1 eV too narrow, and can close.", "With spin–orbit coupling a gap in r²SCAN+rVV10 is usually too narrow, so it needn't be nearer the real one than the gap without."], "caution": "The crystal's structure or ground state is in some doubt; see the notes after the results.", "values": {"electron_mass_mₑ": 0.23, "electron_masses_by_direction_mₑ": {"in the ab plane": 0.16, "along c": 1.1}, "electron_density_of_states_mass_mₑ": 0.29, "effective_density_of_conduction_states_at_300_K_per_cm3": 3.9e+18, "conduction_bottom_at": "Γ", "distance_to_the_next_conduction_band_eV": 0.15, "hole_mass_mₑ": 1.3, "hole_masses_by_direction_mₑ": {"in the ab plane": 1.2, "along c": 1.5}, "hole_density_of_states_mass_mₑ": 4.3, "effective_density_of_valence_states_at_300_K_per_cm3": 2.2e+20, "valence_top_at": "near k = (0.21, 0.06, 0.47)", "distance_to_the_next_valence_band_eV": 0.03}, "structure": {"cell": {"a": 6.569, "c": 40.469}, "sites": [["Bi", "6c", 0, 0, 0.0909], ["Cu", "6c", 0, 0, 0.3837], ["P", "6c", 0, 0, 0.2205], ["P", "6c", 0, 0, 0.2765], ["Se", "18f", 0.0059, 0.3544, 0.3723], ["Se", "18f", 0.0093, 0.6245, 0.1272]], "relaxed_in": "r²SCAN+rVV10", "starting_structure": "a calculated one from the Open Quantum Materials Database"}, "ground_state": {"method": "r²SCAN+rVV10", "program": "dft", "energy_above_hull_meV_per_atom": 5, "magnetic_order": "none"}, "notes_on_the_results": {"notes": ["The remaining notes are on the crystal's structure and ground state.", "The ground state's band edges weren't searched for again with spin–orbit coupling, so its gap with that may be too wide."]}, "run_times": {"this_property": ["r²SCAN+rVV10 single point with band energies, 6 runs (20 atoms, 25 k-points): from 10 s (bands at 18 k-points) to 64 s (bands at 320 k-points) on 16 vCPUs (AMD EPYC), summing to 4.2 min.", "r²SCAN+rVV10 single point with band energies (20 atoms, 25 k-points, bands at 1 k-point): 13 s on 4 vCPUs (AMD EPYC).", "BoltzTraP2, band interpolation and Boltzmann transport (20 atoms, 7 bands, 646 irreducible k-points): 10 s on 4 vCPUs (AMD EPYC).", "Together these used 68 vCPU-minutes."]}}